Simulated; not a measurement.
{"formula": "(CH3NH3)2AgRuCl6", "space_group": "P-1", "property": "effective masses", "method": {"name": "r²SCAN+rVV10 without spin–orbit coupling or phonons, as the bare bands' conductivity masses, averaged over each edge's carriers at 300 K", "program": "The DFT code and BoltzTraP2 26.3.1"}, "notes": ["A carrier's mass is the harmonic mean over directions.", "The distance to the next band is the least at one k-point, among the states within 0.1 eV of the edge.", "The moments are held in their order, which a real crystal may have lost at 300 K. Another order, even of nearly the same energy, can halve or double a heavy mass.", "Values are capped at 50 mₑ. A heavier mass is only rough, and the interpolation's noise can make it far too light.", "The remaining notes are on the crystal's structure and ground state.", "Without a U, the gap in r²SCAN+rVV10 of a compound with moments on an open d shell can be several times too narrow.", "r²SCAN+rVV10 can choose the wrong magnetic order, or give one to a crystal that really has none."], "caution": "Some of these results are doubtful; see the notes after them.", "structure": {"cell": {"a": 6.852, "b": 6.965, "c": 6.99, "alpha": 60.32, "beta": 89.07, "gamma": 89.87}, "sites": [["Ag", "1a", 0, 0, 0], ["Ru", "1d", 0.5, 0, 0], ["C", "2i", 0.1163, 0.6613, 0.6686], ["N", "2i", 0.3324, 0.6701, 0.6646], ["H", "2i", 0.0632, 0.8138, 0.5314], ["H", "2i", 0.0639, 0.6444, 0.8237], ["H", "2i", 0.0712, 0.5201, 0.6535], ["H", "2i", 0.3807, 0.8021, 0.6786], ["H", "2i", 0.3884, 0.6862, 0.5203], ["H", "2i", 0.3895, 0.5289, 0.7917], ["Cl", "2i", 0.2886, 0.134, 0.6915], ["Cl", "2i", 0.2946, 0.175, 0.1424], ["Cl", "2i", 0.2975, 0.6821, 0.179]], "relaxed_in": "r²SCAN+rVV10", "starting_structure": "a calculated one from the Open Quantum Materials Database"}, "values": {"electron_mass_mₑ": "over 50", "electron_masses_by_direction_mₑ": {"at 16° from [1−1−1]": "over 50", "at 22° from [110]": "over 50", "at 17° from the normal to the ab plane": "over 50"}, "electron_density_of_states_mass_mₑ": 19, "effective_density_of_conduction_states_at_300_K_per_cm3": 2.1e+21, "distance_to_the_next_conduction_band_of_its_spin_eV": 1.28, "hole_mass_mₑ": 8.0, "hole_masses_by_direction_mₑ": {"at 16° from a": 6.0, "at 18° from the normal to the ab plane": 8.4, "at 11° from b": 11}, "hole_density_of_states_mass_mₑ": 4.9, "effective_density_of_valence_states_at_300_K_per_cm3": 2.7e+20, "distance_to_the_next_valence_band_of_its_spin_eV": 0.05}, "ground_state": {"method": "r²SCAN+rVV10", "program": "dft", "energy_above_hull_meV_per_atom": 34, "magnetic_order": "antiferromagnetic"}, "notes_on_the_results": {"notes": ["Electrons: 97 mₑ at 16° from [1−1−1], 170 at 22° from [110] and 350 at 17° from the normal to the ab plane, with a harmonic mean of 160. Their density-of-states mass, with all bands and valleys, is 19.3 mₑ. At the edge's own wavevector, the next band of its spin lies 1.33 eV higher. Among the states within 0.1 eV of the edge, that vertical distance falls to about 1.28 eV.", "The gap of these bands, 0.65 eV, is well under HSE06's, 2.11, so their edges may be other states than the real ones, or have other shapes.", "The magnetic cell is twice as large as the crystal's primitive cell. That folds the bands, so the next band can be the same one, brought from another wavevector.", "The remaining notes are on the crystal's structure and ground state.", "The crystal's relaxation began in space group P-3m1 with 24 atoms in the primitive cell, and didn't keep that symmetry.", "The ground state leaves out spin–orbit coupling, which is strong on Ru, and can change or remove the moments, and with them the order and any gap."], "on_the_method": {"known_error": "We have no test on magnets or on bands as narrow as its electrons' and holes', whose masses depend strongly on the functional, and whose real carriers often hop as small polarons."}}, "run_times": {"this_property": ["r²SCAN+rVV10 single point with band energies, 4 runs (48 atoms, 80 k-points, spin-polarised): from 96 s (bands at 55 k-points) to 5.0 min (bands at 320 k-points) on 16 vCPUs (Intel Xeon), summing to 14 min.", "BoltzTraP2, band interpolation and Boltzmann transport (48 atoms, 8 bands, 102 irreducible k-points): 4 s on 4 vCPUs (Intel Xeon).", "Together these used 3.7 vCPU-hours."]}}